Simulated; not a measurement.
{"property": "XPS core-level shifts at a defect", "host": "rutile SnO₂", "formula": "SnO2", "space_group": "P4_2/mnm", "defect": "Al on a site of Sn next to Nb on a site of Sn", "symbol": "Al_Sn–Nb_Sn(0)", "charge": 0, "series": ["Core-level shifts of Al in rutile SnO₂", "Core-level shifts of Nb in rutile SnO₂", "Core-level shifts of the host's atoms around a guest on a site of Sn next to Nb on a site of Sn in rutile SnO₂"], "method": "Every value is calculated by DFT, and not measured, in the plane-wave PAW program VASP 6.6.1. The cell has 120 sites, on a lattice from r²SCAN in our DFT code, with one mean-value k-point, a cutoff of 410 eV and the PAW files Al_GW, Nb_sv, O and Sn_d. The start is the lowest state of this charge in an earlier search of many sites, shapes and spins, in r²SCAN and HSE06. Its relaxation is in the meta-GGA r²SCAN, as a closed shell. That state's bonds, charges and core levels are used to choose at most three atoms, within 5.5 Å of the defect. On that structure, r²SCAN, the screened hybrid HSE06 and the GGA PBEsol give each one's binding energy as the difference of two total energies (ΔSCF), without and with a whole core hole. Its electron leaves the cell, the valence electrons relax, and the atoms and the other core electrons are held. The hole has no spin, and there is no spin–orbit coupling. Such an energy holds a constant of the PAW file, so only its shift is given, from a reference in the same supercell. Our own code aligns each cell with the perfect one by its far atoms' core levels, and takes out the potential of a charged defect's images, as Kumagai and Oba's point charges (Phys. Rev. B 89, 195205) in the crystal's calculated static permittivity. Bader charges are from critic2, with the smooth valence density summed in the whole density's basins, so they can differ from all-electron ones. The warm-ups start from neutral atoms' density, which in a charged cell draws a harmless warning from VASP's mixer (BRMIX).", "definitions": "A positive shift is to a higher binding energy. It's that between two peaks of one sample, with one Fermi level, in the limit of few defects. A defect that moves the Fermi level also moves all the peaks together, which isn't counted. A charged defect's own potential is counted, with no screening by free carriers or by a nearby defect of the other sign. The initial-state part is from the Kohn–Sham core level in the ground state, and the screening part is the rest, which is negative where the electrons screen the hole better than at the reference. The final state is the one that an SCF with a closed shell reached, and there are no satellites, widths or intensities. Few atoms lie beside a dilute defect, so a shift doesn't show that its peak could be seen. A small v is a vacancy.", "lab_check": "This method missed its lab check, whose mark was a mean miss of 25%. On 36 shifts of a host's atom with one or two known bonds changed, r²SCAN's mean miss was 0.63 eV, or 56% of the measured shifts' mean size (59% in HSE06 and 52% in PBEsol). Of the 34 that were measured at 0.3 eV or more, it gave 33 the right sign and 1 almost no shift, but it gave the smaller shift of Si–H in silicon the wrong sign. All are lines of O, C, Si, Ge or As, so no metal's line was checked, and none was measured at a lone defect in a bulk crystal. They are of the same bond at a surface, at an interface or in a film, where its strain, screening and charge differ. Our shift was too large in 13 of the 14 where our defect was charged (mostly O–H), and too small in 15 of the 22 where it was neutral. On 6 shifts between two forms of a guest, mostly in heavily doped or implanted samples, r²SCAN's mean miss was 2.55 eV (89%), with every sign right. Most of that miss is from two shifts in SiO₂ between forms of opposite charge, which it made about 2.5 times too large.", "known_error": "In our tests in r²SCAN, a cell about twice as large moved 35 shifts at 16 charged defects by a mean 0.02 eV (1.5% of their mean size) and at most 0.08, and 12 shifts at 6 neutral ones by a mean 0.04 eV (6%) and at most 0.15, at a deep defect in silicon. A cutoff of 600 eV with harder PAW files for the light elements moved 20 shifts by a mean 0.01 eV (0.7%). Like atoms' core levels in the perfect cells differ by up to 0.04 eV, and mostly by under 0.01, so a shift of under 0.1 eV means little. Searching 61 defects again, with three times the random moves, found a lower state at 7 of their 183 stable charges (4%).", "notes": ["In our tests on a few gas molecules, the frozen core of this PAW file for Al put two Al 2p shifts a mean 0.15 eV (12%) off all-electron ΔSCF's in PySCF."], "lines": [{"line": "Al 2p", "atom": "Al1", "which": "the defect's own Al", "neighbours_in_r²SCAN": "6 O at 1.91 to 2.09 Å", "Bader_charge_in_r²SCAN_e": 2.53, "against": "the line of Al_Sn(-1) in the same crystal", "shift_eV": {"r²SCAN": 0.75, "HSE06": 0.76, "PBEsol": 0.72}, "agreement_between_methods": "The three methods agree on the sign. They span 0.04 eV, or 5% of their mean size.", "parts_in_r²SCAN_eV": {"initial_state": 0.78, "screening": -0.03}, "alignment_and_images_included_in_r²SCAN_eV": 0.3, "reference_sites_in_r²SCAN": [{"neighbours": "6 O at 1.95 to 1.97 Å", "Bader_charge_e": 2.53}]}, {"line": "Nb 3d", "atom": "Nb2", "which": "the defect's own Nb", "neighbours_in_r²SCAN": "6 O at 1.93 to 2.08 Å", "Bader_charge_in_r²SCAN_e": 2.87, "against": "the line of Nb_Sn(+1) in the same crystal", "note": "With the hole in the reference the lowest empty level lies only 0.15 eV in PBEsol above the highest filled one, at this k-point. So some charge may have fallen towards that hole, or another final state may lie close by, and this shift is less sure.", "shift_eV": {"r²SCAN": -0.45, "HSE06": -0.48, "PBEsol": -0.42}, "agreement_between_methods": "The three methods agree on the sign. They span 0.06 eV, or 13% of their mean size.", "parts_in_r²SCAN_eV": {"initial_state": -0.49, "screening": 0.04}, "alignment_and_images_included_in_r²SCAN_eV": -0.42, "reference_sites_in_r²SCAN": [{"neighbours": "6 O at 1.99 to 2.01 Å", "Bader_charge_e": 2.89}]}, {"line": "O 1s", "atom": "O6", "which": "the O whose bonds the defect changes most, or one of several such, which is on or near a site of its own, 1.9 Å from the nearest part of the defect", "neighbours_in_r²SCAN": "1 Nb at 1.93 Å, 1 Al at 2.09 Å and 1 Sn at 2.11 Å", "Bader_charge_in_r²SCAN_e": -1.28, "against": "the line of O in the perfect crystal", "shift_eV": {"r²SCAN": 0.02, "HSE06": 0.03, "PBEsol": 0.02}, "agreement_between_methods": "The three methods agree that it's within 0.1 eV of zero. They span 0.01 eV.", "parts_in_r²SCAN_eV": {"initial_state": 0.23, "screening": -0.21}, "alignment_and_images_included_in_r²SCAN_eV": -0.13, "reference_sites_in_r²SCAN": [{"neighbours": "3 Sn at 2.06 to 2.07 Å", "Bader_charge_e": -1.29}]}], "structure_in_r²SCAN": {"shape": "One Al lies on a 6-fold site of Sn, with 6 O at 1.91 to 2.09 Å. One Nb lies on a 6-fold site of Sn, with 6 O at 1.93 to 2.08 Å. Those two atoms are 3.14 Å apart.", "largest_force_eV_per_Å": 0.03, "triplet_above_the_closed_shell_at_this_structure_and_k_point_eV": 2.64, "nearest_and_most_shifted_atoms": {"columns": "atom, x, y and z (Å from the defect's middle), Bader charge (e), and initial-state shift (eV; Al 2p, Nb 3d, O 1s and Sn 3d) from its own site in the perfect crystal, or for one of the defect's own atoms from its reference", "rows": ["Al1 0.000 0.000 -1.568 +2.53 +0.78", "Nb2 0.000 0.000 1.568 +2.87 -0.49", "O3 0.889 -0.893 -2.999 -1.38 -0.47", "O4 -0.888 0.893 -2.999 -1.38 -0.47", "O5 0.889 -0.891 0.101 -1.28 +0.23", "O6 -0.888 0.890 0.100 -1.28 +0.23", "O7 1.369 1.368 -1.475 -1.36 -0.35", "O8 -1.369 -1.368 -1.475 -1.36 -0.35", "O9 1.419 1.414 1.702 -1.26 +0.29", "O10 -1.418 -1.414 1.702 -1.26 +0.29", "O11 -0.898 0.904 3.212 -1.27 +0.03", "O12 0.899 -0.904 3.213 -1.27 +0.03", "Sn13 0.000 0.000 -4.644 +2.56 -0.09", "Sn14 0.000 0.000 4.885 +2.57 +0.14", "O15 -3.301 1.462 1.698 -1.29 +0.02", "Sn16 2.325 2.321 -3.070 +2.56 -0.02"]}, "references": {"Al_Sn(-1)": "One Al lies on a 6-fold site of Sn, with 6 O at 1.95 to 1.97 Å.", "Nb_Sn(+1)": "One Nb lies on a 6-fold site of Sn, with 6 O at 1.99 to 2.01 Å."}, "primitive_cell_Å": ["0.0000 0.0000 3.2007", "4.7596 0.0000 0.0000", "0.0000 4.7596 0.0000"], "supercell_matrix": [[-2, 2, -1], [2, -1, -2], [-2, -2, 1]], "nearest_image_Å": 12.4}, "run_times": ["r²SCAN relaxation in VASP, with core levels and a triplet's single point, 3 runs (120 atoms): 447 to 1,060 s each on 16 vCPUs (AMD EPYC).", "r²SCAN relaxation of the perfect cell in VASP, with core levels (120 atoms): 275 s on 16 vCPUs (AMD EPYC).", "r²SCAN single point in VASP, and its Bader charges in critic2, 4 runs (120 atoms): 169 to 286 s each on 16 vCPUs (AMD EPYC, Intel Xeon).", "r²SCAN single points without a core hole and with each, in VASP, from a semilocal warm-up, 4 runs (120 atoms): 355 to 1,030 s each on 16 vCPUs (AMD EPYC, Intel Xeon).", "HSE06 single point without a core hole, in VASP, from a semilocal warm-up, 4 runs (120 atoms): 606 to 1,136 s each on 16 vCPUs (AMD EPYC, Intel Xeon).", "HSE06 single point with a core hole, in VASP, from a semilocal warm-up, 6 runs (120 atoms): 614 to 1,003 s each on 16 vCPUs (AMD EPYC, Intel Xeon).", "PBEsol single points without a core hole and with each, in VASP, from a semilocal warm-up, 4 runs (120 atoms): 259 to 476 s each on 16 vCPUs (AMD EPYC).", "PBEsol single point without a core hole, in VASP, from a semilocal warm-up (120 atoms): 95 s on 16 vCPUs (Intel Xeon)."]}